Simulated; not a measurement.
{"formula": "La3MnPd12", "space_group": "P4/mmm", "property": "magnetic ground state among collinear orders", "method": {"name": "r²SCAN", "program": "dft", "known_error": "On metals of V to Ni other than oxides and halides in our tests, it told rightly whether a magnet has a net moment or is an antiferromagnet in 82 of 96, made strong magnets' net moments 14% too large on average, and gave moments to 13 of 22 that have no magnetic order. Its competing phases and elements may have used any of our builds. Put on one zero, their energies agreed within 0.13 meV per atom in nine of ten, but about one magnetic run in fifty ended in another state."}, "notes": ["The moments are spins alone, and a site's is that within a sphere whose radius is about 0.4 of its atom's shortest bond.", "A label such as Pd5 counts that element's sites, in the structure's order.", "Plain r²SCAN's moments in the antiferromagnetic metals that we tested were about right where the measured ones are large, but 1 to 2 μB too high where those are about 2 μB or less. Plain r²SCAN also gives moments, small or large, to many metals that have no magnetic order."], "caution": "Some of these results are doubtful; see the notes after them.", "structure": {"cell": {"a": 4.172, "c": 16.229}, "sites": [["La", "1a", 0, 0, 0], ["La", "2g", 0, 0, 0.2621], ["Mn", "1b", 0, 0, 0.5], ["Pd", "1c", 0.5, 0.5, 0], ["Pd", "1d", 0.5, 0.5, 0.5], ["Pd", "2h", 0.5, 0.5, 0.259], ["Pd", "4i", 0, 0.5, 0.1296], ["Pd", "4i", 0, 0.5, 0.3902]], "relaxed_in": "r²SCAN", "starting_structure": "a calculated one from the Alexandria database"}, "values": {"magnetic_order": "antiferromagnetic", "kind_of_order_is_decided_in_this_method": true, "net_moment_μB_per_formula_unit": 0.0, "site_moments_μB": {"Mn": [4.28, -4.28], "Pd5": [0.05, -0.05, 0.0]}, "list_of_orders": [{"order": "the ground state's order (spins opposed in half of the Mn–Mn pairs at 4.17 Å and none at 16.23 Å)", "energy_meV_per_magnetic_atom": -3.1}, {"order": "spins opposed in half of the Mn–Mn pairs at 4.17 Å and all at 16.23 Å", "energy_meV_per_magnetic_atom": -2.4}, {"order": "spins opposed in none of the Mn–Mn pairs at 4.17 Å and all at 16.23 Å", "energy_meV_per_magnetic_atom": -0.6}, {"order": "parallel spins", "energy_meV_per_magnetic_atom": 0}, {"order": "spins opposed in all of the Mn–Mn pairs at 4.17 Å and all at 16.23 Å", "energy_meV_per_magnetic_atom": 31}]}, "ground_state": {"method": "r²SCAN", "program": "dft", "energy_above_hull_meV_per_atom": 24}, "notes_on_the_results": {"notes": ["By their coarse meshes of k-points, the list's energies can be several meV off.", "Spins are opposed in half of the Mn–Mn pairs at 4.17 Å and in all at 5.90 Å. The spins form alternating (100) layers, 4.2 Å apart.", "This is the lowest state found from seven collinear starts. The list's distances and energies, per Mn, are from rougher runs with fewer k-points, on the structure relaxed from parallel spins. With the full k-points, and relaxed only where that promised a gain, this state lies 5.8 meV per Mn below parallel spins. Relaxing this order promised next to no gain, so its structure is the one to which the parallel start relaxed. The list leaves out further states, from +4.4 up.", "By our own fit to the orders' energies, the couplings compete. So a non-collinear order, which this search leaves out, is likely to be lower."]}}